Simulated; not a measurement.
{"formula": "In7GaO12", "space_group": "C2/c", "property": "surface energy and band edges", "of": {"face": "(1 1 0)", "terminations": ["InO2, with Ga2O2 at 0.30 Å beneath it as cut", "InO3, with 2 In at 0.20 Å beneath it as cut"]}, "method": {"name": "r²SCAN on a slab, with HSE06 for the band edges that are marked so", "program": "dft", "known_error": "In our tests on ten faces, ionisation energies were on average 0.4 eV off in HSE06 and 0.8 in r²SCAN, and up to 1.1 and 1.7 too low (MgO), and seven faces' affinities 0.3 and 0.4 eV off on average, and up to 0.9 and 1.2; the surface energy is untested."}, "notes": ["The band edges are the crystal's own, and leave out the face's states in the gap, which either side may hold.", "The cut breaks 12.6 In–O (2.11 to 2.21 Å) and 4.2 Ga–O (2.01 to 2.05 Å) bonds per nm², for the two new faces together.", "The slab's two sides differ, so its energy and stress are their means, and any pair of numbers is in the order of the terminations.", "The slab is bare and stoichiometric. A learned potential (PET-OMat) chose its cut and starting positions, from which r²SCAN relaxed it, with its middle held. A reconstruction may have been missed.", "The remaining notes are on the crystal's structure and ground state.", "The gap of an oxide of Zn, Cd, In or tetravalent Sn in r²SCAN is often half the real one."], "values": {"mean_surface_energy_J_per_m2": 1.31, "ionisation_energy_eV": [6.72, 6.24], "electron_affinity_eV": [5.01, 4.54], "ionisation_energy_hse06_eV": [7.35, 6.87], "electron_affinity_hse06_eV": [4.69, 4.21], "filled_surface_states_above_valence_top_eV": 0.44, "mean_tensile_surface_stress_averaged_over_directions_N_per_m": 1.4, "outer_atoms_move_out_from_slab_middle_A": [{"O": -0.02, "In": -0.18}, {"O": {"least": -0.13, "greatest": 0.0}, "In": -0.29}]}, "structure": {"cell": {"a": 14.171, "b": 10.045, "c": 10.043, "beta": 134.84}, "sites": [["In", "4a", 0, 0, 0], ["In", "4e", 0, 0.2204, 0.25], ["In", "4e", 0, 0.7093, 0.25], ["In", "8f", 0.2148, 0.2512, 0.7178], ["In", "8f", 0.2446, 0.4973, 0.5299], ["Ga", "4b", 0, 0.5, 0], ["O", "8f", 0.0841, 0.3729, 0.4545], ["O", "8f", 0.098, 0.1341, 0.7419], ["O", "8f", 0.1269, 0.3665, 0.0392], ["O", "8f", 0.1336, 0.4155, 0.7617], ["O", "8f", 0.1346, 0.1396, 0.2293], ["O", "8f", 0.1398, 0.0983, 0.5065]], "relaxed_in": "r²SCAN", "starting_structure": "an ordered model of a disordered alloy, made by putting other elements into a structure from the Materials Project or the Crystallography Open Database and relaxing it with the learned potential PET-OMat", "slab": {"atoms": 120, "thickness_A": 21.3, "surface_cell": {"a": 8.68, "b": 8.71, "gamma": 70.5}}}, "ground_state": {"method": "r²SCAN", "program": "dft", "energy_above_hull_meV_per_atom": 19, "magnetic_order": "none"}, "notes_on_the_results": {"notes": ["Another cut of this face gives 1.31 J/m², as the mean of its two sides."]}, "run_times": {"this_property": ["The learned potential PET-OMat, first guess at the structure, which DFT may not use (40 atoms): 8 s on 4 vCPUs (AMD EPYC).", "The learned potential PET-OMat, screening and relaxations of candidate slabs, 4 runs: from 1.7 min (at most 128 atoms, 1 face) to 7.0 min (at most 128 atoms, 12 faces) on 16 vCPUs, summing to 15 min.", "r²SCAN relaxation in a fixed cell, 8 runs (4 k-points, cell with vacuum): from 35 s (80 atoms, 5 steps) to 3.1 min (240 atoms, 4 steps) on 16 vCPUs (AMD EPYC), summing to 9.8 min.", "r²SCAN single point, 18 runs: from 11 s (40 atoms, 36 k-points) to 2.8 min (240 atoms, 4 k-points, cell with vacuum) on 16 vCPUs (AMD EPYC), summing to 17 min.", "r²SCAN single point with band energies, 5 runs: from 8 s (40 atoms, 3×3×3 k-mesh, bands at 1 k-point) to 6.3 min (240 atoms, 4 k-points, bands at 14 k-points, cell with vacuum) on 16 vCPUs (AMD EPYC), summing to 16 min.", "r²SCAN single point with band energies (40 atoms, 16 k-points, bands at 1 k-point): 16 s on 4 vCPUs (AMD EPYC).", "HSE06 single point with band energies (40 atoms, 3×3×3 k-mesh, bands at 3 k-points): 51 s on 32 vCPUs (AMD EPYC).", "HSE06 single point (160 atoms, 1 k-point, cell with vacuum): 15 min on 32 vCPUs (AMD EPYC).", "HSE06 single point, 3 runs (80 atoms, 4 k-points, cell with vacuum): 44 to 56 min each on 16 vCPUs (AMD EPYC), summing to 2.6 h.", "Together these used 65 vCPU-hours.", "These runs were for 4 cuts of its faces together."]}}